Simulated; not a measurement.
{"formula": "ScCr2Pd9", "space_group": "P4/mmm", "property": "altermagnetism and spin splitting", "method": {"name": "r²SCAN", "program": "dft", "known_error": "Its classing of a given order agreed with a second analysis for all 137 antiferromagnets in our tests, so it is as sure as the calculated order and structure."}, "notes": ["The remaining notes are on the crystal's structure and ground state.", "r²SCAN puts the magnetic metals Cr, Fe and Co too low in energy beside many of their compounds, so one that has been made can seem unstable, most of all where that element is among its competing phases.", "r²SCAN can give a metal moments that are too large, or that the real one lacks, and can choose the wrong order."], "structure": {"cell": {"a": 3.92, "c": 11.781}, "sites": [["Sc", "1a", 0, 0, 0], ["Cr", "2g", 0, 0, 0.3372], ["Pd", "1c", 0.5, 0.5, 0], ["Pd", "2e", 0, 0.5, 0.5], ["Pd", "2h", 0.5, 0.5, 0.335], ["Pd", "4i", 0, 0.5, 0.1705]], "relaxed_in": "r²SCAN", "starting_structure": "a calculated one from the Alexandria database"}, "values": {"is_altermagnet": false, "largest_spin_moment_within_a_sphere_μB": 3.45}, "ground_state": {"method": "r²SCAN", "program": "dft", "energy_above_hull_meV_per_atom": 3, "magnetic_order": "antiferromagnetic"}, "notes_on_the_results": {"notes": ["In the calculated order, spins are opposed in all of the Cr–Cr pairs at 3.84 Å and in all at 3.92 Å. The real crystal's pattern can be another.", "It isn't an altermagnet, since a translation takes one spin's atoms to the other's, which makes the two spins' bands the same at every k-point. None of the orders that were searched is one."]}}